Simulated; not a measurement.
{"material": "amorphous SiO₂/largely crystalline HfO₂ with an oxide layer of Gd", "family": "dipole layers between amorphous silica and largely crystalline hafnia", "design": {"dopant": "Gd", "codopant": null, "share": 50}, "added_cations_1e14_per_cm2": {"Gd": 7.26}, "method": "Learned potentials made this structure. NEP89 quenched the two films, and PET-MAD relaxed them, and then, with every mass set to 25 u, melted the middle of the stack at 5000 K, held it at 3200 K for 4.5 ps, cooled it to 1400 K in 9 ps and then to 100 K, and relaxed it. r²SCAN in VASP at 420 eV (PAW, Γ point, dipole correction) then relaxed it for up to 12 steps, towards 0.12 eV/Å. Atoms tagged 0 stayed where the potentials put them, and those tagged 2 moved as one body. A threshold shift is the vacuum step of a blank, which is the same stack with a layer of HfO₂, less this stack's. The learned potential is poor for open 4f shells, so it melted Y in place of Gd, and only the DFT relaxation tells the two apart. There Gd is trivalent, with its 4f electrons held in the core, so their levels are left out of the gap. Our DFT code has no PAW file of Eu, Gd or Yb with 4f in the core, so VASP calculated these cells. The undoped ones are our DFT code's.", "check_against_measurements": "This method missed its check: for six elements, differences between mean shifts were 0.32 V off, where 0.25 was allowed and predicting no change gives 0.44. That supports a large change's direction, and not its size. The other quantities are unchecked. Measured with Gd alone, in other stacks: about −0.35 V from a cap of unknown dose, though +0.11 V without the gate's silicon overlayer (Caraveo-Frescas et al., Applied Physics Letters, 2012).", "limits": "There is no silicon channel, gate metal or fixed charge, and the layer was put at the interface by hand. The potentials have no explicit long-range electrostatics. PET-MAD's energies favour large dipoles more than r²SCAN's do, so it probably exaggerates differences between layers. The slab's free faces can set its gap. The melt's height is fixed by an assumed volume for each oxide, which the added thickness mostly repeats.", "note": "This is one small glass. Its step scatters from glass to glass by 0.6 to 1.2 V, depending on the layer, so only the mean of many is a prediction. A state's shares are of its weight inside VASP's PAW spheres, and another division would give other shares.", "zero_of_the_shifts": "The blank only adds HfO₂ to HfO₂, which should shift nothing, yet its vacuum step lies 0.26 ± 0.05 V from that of the stack with no layer, for an unknown cause. So the zero of these shifts is unsure by about that much, and those from the blank were mostly more negative than the measured ones.", "threshold_shift_of_all_cells_V": {"mean": -0.396, "standard_error": 0.07, "cells": 127, "mean_from_the_stack_with_no_layer": -0.132}, "r2SCAN": {"vacuum_step_hafnia_less_silica_eV": -0.688, "slab_gap_eV": 3.907, "highest_filled_state_shares": {"Si": 0.0, "O": 0.95, "Hf": 0.05, "Gd": 0.0}, "lowest_empty_state_shares": {"Si": 0.0, "O": 0.15, "Hf": 0.79, "Gd": 0.06}, "threshold_shift_V": -0.913, "largest_force_left_eV_per_angstrom": 0.104, "dopants": {"Gd": {"effective_coordination_number": 5.47, "oxygen_bond_angstrom": 2.293, "share_of_its_oxygens_on_Si": 0.53, "share_of_its_oxygens_on_Hf": 0.59}}, "Si_O_Si_bridges": 40, "oxygens_on_one_Si": 16, "O_O_bonds": 0}, "structure_from_the_learned_potentials": {"cell_angstrom": [10.5, 10.5, 29.0], "elements": "Si Si Si Si O Si O O O O O O O O Si O Si O O O O Si Si O Si O Si Si O Si O Si O O Si O O Si Si O Si O O O Si O Si O O O O O O O O Si O O O Si O O O O O O Si O O O Si O O O O Hf Hf Hf O O Hf O Hf O Hf O O Hf O O Hf Hf O O Hf Hf O O Hf Hf O O O O Hf O O Hf O Hf O O Hf O O O O O O O Hf O O O O Hf Hf O O O O O Hf Hf O O O O O O O O Hf Hf Gd O O O O O Gd O O O Gd O Gd Gd O O Gd Gd Gd O", "tags": "10110101010010101001100110010000001010010001110011011111001011010101111012222222211112211112212111111122111221212121221211121121221112221212222211111111111111111111", "positions_angstrom": [[8.941, 4.837, 16.587], [0.029, 0.477, 6.256], [5.066, 10.123, 11.876], [1.309, 1.01, 9.913], [0.359, 4.674, 5.617], [9.205, 2.483, 11.082], [9.82, 3.483, 7.639], [8.21, 1.274, 11.597], [0.684, 6.24, 7.826], [4.989, 0.923, 12.747], [0.181, 1.954, 5.604], [3.672, 9.9, 7.908], [10.06, 7.491, 10.232], [10.15, 7.222, 5.628], [4.572, 3.919, 9.554], [7.643, 7.976, 5.706], [10.316, 6.182, 9.239], [6.54, 6.491, 7.504], [8.519, 3.264, 5.336], [4.816, 10.274, 10.271], [8.827, 6.916, 12.654], [5.299, 6.483, 8.516], [2.772, 0.63, 7.306], [7.577, 3.939, 16.401], [8.071, 10.207, 11.253], [7.267, 3.893, 7.558], [9.726, 9.904, 8.777], [2.036, 5.004, 11.151], [4.418, 3.445, 8.007], [9.18, 8.419, 6.132], [9.658, 9.838, 5.456], [4.358, 3.107, 6.437], [4.987, 6.878, 5.425], [2.139, 1.494, 8.535], [2.293, 5.284, 16.295], [1.559, 10.446, 6.464], [5.266, 7.068, 11.907], [0.732, 6.16, 6.196], [6.57, 6.749, 5.915], [5.388, 8.061, 8.94], [3.713, 6.039, 6.088], [9.44, 8.628, 7.751], [3.912, 6.239, 7.692], [5.149, 2.886, 10.606], [4.236, 9.148, 9.243], [2.719, 6.348, 11.782], [8.556, 4.02, 8.513], [9.779, 0.637, 7.7], [3.884, 9.037, 12.483], [3.739, 5.685, 15.677], [2.232, 6.563, 5.695], [0.078, 1.995, 10.367], [5.39, 5.341, 9.628], [9.238, 9.37, 11.97], [8.387, 3.279, 9.934], [9.899, 7.875, 11.826], [7.074, 5.351, 5.265], [8.817, 5.601, 8.836], [9.428, 3.309, 12.472], [9.993, 3.36, 6.027], [0.672, 5.251, 10.299], [2.241, 0.892, 11.218], [3.708, 4.437, 5.74], [0.607, 10.043, 9.61], [3.584, 1.677, 6.348], [1.237, 6.499, 15.976], [7.146, 3.866, 5.933], [3.051, 4.206, 10.155], [3.238, 8.205, 10.145], [8.363, 10.026, 9.671], [3.783, 7.562, 11.57], [5.812, 2.971, 5.703], [2.365, 4.994, 17.879], [0.706, 6.542, 23.682], [7.709, 6.542, 23.675], [4.209, 10.423, 22.204], [5.958, 2.588, 23.305], [7.708, 10.425, 22.206], [5.958, 4.059, 21.912], [9.461, 6.587, 21.719], [9.458, 2.588, 23.312], [5.06, 0.759, 16.31], [3.567, 2.195, 15.973], [7.831, 4.918, 20.056], [6.731, 1.88, 16.576], [5.96, 6.586, 21.719], [9.459, 4.059, 21.921], [5.626, 5.477, 15.988], [8.736, 8.518, 18.798], [4.207, 5.171, 20.053], [9.303, 10.451, 15.492], [7.709, 5.173, 22.202], [7.704, 3.736, 23.732], [2.858, 9.13, 15.557], [0.709, 5.175, 22.208], [2.435, 6.242, 19.352], [3.01, 2.053, 17.803], [6.086, 2.476, 18.634], [9.908, 3.401, 19.679], [2.309, 1.014, 19.379], [5.643, 7.687, 15.948], [8.639, 6.451, 16.544], [2.455, 1.339, 21.722], [2.457, 9.311, 21.921], [5.971, 4.435, 19.437], [1.09, 2.588, 19.657], [2.669, 1.622, 14.21], [0.706, 10.426, 22.208], [5.96, 1.336, 21.722], [1.362, 8.646, 17.084], [2.455, 6.59, 21.724], [8.979, 1.959, 18.778], [4.208, 5.174, 22.203], [0.653, 5.263, 20.124], [4.21, 6.54, 23.678], [9.66, 4.506, 15.096], [9.458, 9.31, 21.916], [4.209, 3.733, 23.73], [4.11, 0.312, 20.114], [5.959, 9.308, 21.915], [5.932, 0.603, 19.482], [7.655, 0.011, 20.144], [5.756, 9.479, 18.292], [0.708, 1.293, 23.683], [7.835, 0.193, 17.104], [9.389, 10.493, 19.032], [2.458, 2.587, 23.308], [5.24, 3.329, 15.755], [7.707, 8.984, 23.732], [0.705, 8.985, 23.733], [0.638, 10.433, 20.014], [1.875, 3.949, 12.382], [4.27, 8.99, 17.001], [2.457, 7.838, 23.309], [4.209, 8.982, 23.732], [0.709, 3.736, 23.735], [8.223, 8.789, 14.962], [7.709, 1.293, 23.682], [10.398, 10.205, 17.263], [4.208, 1.291, 23.677], [2.458, 4.06, 21.919], [9.458, 1.339, 21.725], [5.959, 7.836, 23.305], [9.457, 7.837, 23.305], [0.768, 2.969, 14.011], [2.025, 3.803, 15.616], [6.036, 5.613, 17.927], [6.707, 5.525, 14.254], [3.342, 7.54, 17.971], [0.077, 0.884, 14.264], [10.026, 7.03, 14.662], [0.878, 7.495, 18.703], [7.926, 1.66, 14.961], [0.312, 8.931, 15.266], [6.781, 7.533, 13.369], [9.703, 4.598, 17.985], [3.59, 2.364, 12.001], [7.836, 3.625, 13.985], [2.58, 9.974, 17.981], [6.673, 9.569, 11.922], [9.492, 6.627, 19.415], [7.418, 8.404, 17.093], [1.798, 9.89, 13.8], [0.689, 7.966, 12.795]]}, "structure_after_r2SCAN": {"cell_angstrom": [10.5, 10.5, 29.0], "elements": "Si Si Si Si O Si O O O O O O O O Si O Si O O O O Si Si O Si O Si Si O Si O Si O O Si O O Si Si O Si O O O Si O Si O O O O O O O O Si O O O Si O O O O O O Si O O O Si O O O O Hf Hf Hf O O Hf O Hf O Hf O O Hf O O Hf Hf O O Hf Hf O O Hf Hf O O O O Hf O O Hf O Hf O O Hf O O O O O O O Hf O O O O Hf Hf O O O O O Hf Hf O O O O O O O O Hf Hf Gd O O O O O Gd O O O Gd O Gd Gd O O Gd Gd Gd O", "tags": "10110101010010101001100110010000001010010001110011011111001011010101111012222222211112211112212111111122111221212121221211121121221112221212222211111111111111111111", "positions_angstrom": [[8.855, 4.62, 16.283], [0.029, 0.477, 6.256], [5.09, 10.102, 11.844], [1.316, 0.968, 9.886], [0.359, 4.674, 5.617], [9.196, 2.43, 10.984], [9.82, 3.483, 7.639], [8.178, 1.268, 11.577], [0.684, 6.24, 7.826], [5.05, 0.901, 12.724], [0.181, 1.954, 5.604], [3.672, 9.9, 7.908], [10.051, 7.535, 10.109], [10.15, 7.222, 5.628], [4.591, 3.912, 9.549], [7.643, 7.976, 5.706], [10.314, 6.183, 9.213], [6.54, 6.491, 7.504], [8.519, 3.264, 5.336], [4.807, 10.281, 10.25], [8.746, 6.883, 12.441], [5.299, 6.483, 8.516], [2.772, 0.63, 7.306], [7.49, 3.734, 16.128], [8.066, 10.192, 11.233], [7.267, 3.893, 7.558], [9.726, 9.904, 8.777], [2.029, 4.989, 11.11], [4.418, 3.445, 8.007], [9.18, 8.419, 6.132], [9.658, 9.838, 5.456], [4.358, 3.107, 6.437], [4.987, 6.878, 5.425], [2.139, 1.494, 8.535], [2.276, 5.124, 15.982], [1.559, 10.446, 6.464], [5.25, 7.019, 11.717], [0.732, 6.16, 6.196], [6.57, 6.749, 5.915], [5.38, 8.062, 8.934], [3.713, 6.039, 6.088], [9.44, 8.628, 7.751], [3.912, 6.239, 7.692], [5.184, 2.894, 10.612], [4.231, 9.15, 9.229], [2.715, 6.331, 11.73], [8.556, 4.02, 8.513], [9.779, 0.637, 7.7], [3.931, 8.995, 12.421], [3.669, 5.523, 15.242], [2.232, 6.563, 5.695], [0.059, 1.93, 10.29], [5.419, 5.32, 9.596], [9.273, 9.373, 11.904], [8.34, 3.22, 9.878], [9.847, 7.844, 11.701], [7.074, 5.351, 5.265], [8.817, 5.601, 8.836], [9.443, 3.297, 12.316], [9.993, 3.36, 6.027], [0.66, 5.257, 10.275], [2.225, 0.843, 11.203], [3.708, 4.437, 5.74], [0.629, 10.003, 9.573], [3.584, 1.677, 6.348], [1.188, 6.306, 15.708], [7.146, 3.866, 5.933], [3.062, 4.202, 10.121], [3.193, 8.223, 10.096], [8.358, 10.056, 9.647], [3.77, 7.538, 11.488], [5.812, 2.971, 5.703], [2.473, 4.843, 17.549], [0.704, 6.221, 23.245], [7.708, 6.22, 23.238], [4.207, 10.102, 21.768], [5.957, 2.266, 22.868], [7.707, 10.104, 21.769], [5.957, 3.737, 21.476], [9.459, 6.265, 21.283], [9.456, 2.266, 22.875], [5.031, 0.584, 16.094], [3.542, 2.018, 15.784], [7.835, 4.63, 19.64], [6.715, 1.706, 16.321], [5.958, 6.264, 21.282], [9.458, 3.737, 21.484], [5.527, 5.283, 15.659], [8.95, 8.407, 18.336], [4.196, 4.897, 19.676], [9.254, 10.315, 15.279], [7.708, 4.851, 21.765], [7.703, 3.414, 23.296], [2.772, 8.882, 15.275], [0.707, 4.853, 21.771], [2.463, 6.058, 19.025], [3.103, 1.959, 17.645], [6.041, 2.281, 18.315], [9.823, 3.202, 19.286], [2.313, 0.808, 19.062], [5.601, 7.497, 15.534], [8.57, 6.233, 16.349], [2.454, 1.017, 21.286], [2.456, 8.99, 21.484], [5.953, 4.213, 19.057], [0.922, 2.238, 19.273], [2.616, 1.436, 14.065], [0.705, 10.104, 21.771], [5.959, 1.014, 21.285], [1.32, 8.544, 16.839], [2.453, 6.268, 21.287], [8.803, 1.811, 18.417], [4.207, 4.852, 21.767], [0.676, 4.995, 19.708], [4.209, 6.218, 23.241], [9.555, 4.335, 14.809], [9.456, 8.988, 21.479], [4.208, 3.411, 23.294], [4.119, 0.026, 19.722], [5.958, 8.986, 21.478], [5.922, 0.368, 19.1], [7.634, -0.297, 19.73], [5.7, 9.207, 17.972], [0.706, 0.971, 23.246], [7.763, 0.019, 16.848], [9.413, 10.392, 18.729], [2.457, 2.266, 22.871], [5.177, 3.146, 15.42], [7.705, 8.662, 23.296], [0.704, 8.664, 23.296], [0.687, 10.118, 19.632], [1.844, 3.922, 12.319], [4.233, 8.796, 16.656], [2.456, 7.516, 22.872], [4.208, 8.661, 23.295], [0.707, 3.414, 23.298], [8.176, 8.643, 14.765], [7.707, 0.971, 23.245], [10.445, 10.275, 16.972], [4.206, 0.969, 23.24], [2.457, 3.738, 21.482], [9.456, 1.017, 21.289], [5.957, 7.514, 22.868], [9.456, 7.515, 22.869], [0.665, 2.822, 13.865], [2.001, 3.605, 15.413], [5.966, 5.435, 17.577], [6.652, 5.334, 13.993], [3.353, 7.392, 17.675], [-0.001, 0.715, 14.018], [9.945, 6.856, 14.452], [0.94, 7.298, 18.399], [7.919, 1.483, 14.727], [0.214, 8.778, 15.108], [6.678, 7.442, 13.298], [9.726, 4.344, 17.598], [3.584, 2.349, 12.009], [7.68, 3.393, 13.649], [2.604, 9.872, 17.586], [6.681, 9.536, 11.86], [9.521, 6.415, 18.979], [7.366, 8.203, 16.86], [1.713, 9.768, 13.575], [0.656, 7.845, 12.631]]}, "run_times": ["melt and quench of 2 cells with the learned potential PET-MAD, 64 runs (164 atoms): 2,354 to 4,982 s each on 4 vCPUs (AMD EPYC, Intel Xeon).", "r²SCAN relaxation in VASP, 128 runs (164 atoms): 1,077 to 14,718 s each on 16 vCPUs (AMD EPYC, Intel Xeon).", "HSE06 single point in VASP, 4 runs (164 atoms): 1,086 to 1,858 s each on 16 vCPUs (AMD EPYC)."]}